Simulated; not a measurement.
{"formula": "CuIn5S8", "space_group": "F-43m", "property": "surface energy and band edges", "of": {"face": "(1 1 1)", "terminations": ["In, with Cu at 0.66 Å beneath it as cut", "In, with 4 S at 0.82 Å beneath it as cut"]}, "method": {"name": "r²SCAN on a slab, with HSE06 for the band edges that are marked so", "program": "dft", "known_error": "We haven't tested such a face's values against measurement."}, "notes": ["The surface stress is rough: in our test on one face of a metal, it went from 0.8 to 1.9 N/m with the mesh and the thickness.", "The cut breaks 8.0 In–S (2.49 to 2.66 Å) and 2.0 Cu–S (2.36 Å) bonds per nm², for the two new faces together.", "The slab's two sides differ, so its energy and stress are their means, and any pair of numbers is in the order of the terminations.", "The slab is bare and stoichiometric. A learned potential (PET-OMat) chose its cut and starting positions, from which r²SCAN relaxed it, with its middle held. A reconstruction may have been missed.", "The remaining notes are on the crystal's structure and ground state.", "r²SCAN puts Cu's and Ag's filled d levels too high, so such a compound's gap is typically 0.6 to 1.1 eV too narrow, and can close."], "caution": "Some of these results are doubtful; see the notes after them.", "structure": {"cell": {"a": 10.729}, "sites": [["Cu", "4a", 0, 0, 0], ["In", "4c", 0.25, 0.25, 0.25], ["In", "16e", 0.6313, 0.6313, 0.6313], ["S", "16e", 0.3839, 0.3839, 0.3839], ["S", "16e", 0.8732, 0.8732, 0.8732]], "relaxed_in": "r²SCAN", "starting_structure": "a calculated one from the Materials Project", "slab": {"atoms": 42, "thickness_A": 18.6, "surface_cell": {"a": 7.59, "b": 7.59, "gamma": 120.0}}}, "values": {"mean_surface_energy_J_per_m2": 0.56, "ionisation_energy_eV": null, "electron_affinity_eV": null, "mean_tensile_surface_stress_averaged_over_directions_N_per_m": 0.0, "outer_atoms_move_out_from_slab_middle_A": [{"In": 0.07}, {"In": -1.44}]}, "ground_state": {"method": "r²SCAN", "program": "dft", "energy_above_hull_meV_per_atom": 0, "magnetic_order": "none"}, "notes_on_the_results": {"notes": ["Once relaxed, the slab seems to have an electric field inside, which tilts its levels from one face to the other. So its levels are unreliable, and aren't given as values.", "Relaxing moves In atoms by up to 1.4 Å, so the values are of a face that has rearranged, and may no longer end as it was cut.", "The slab has no gap, because its faces have states of their own or charge passes between them. Moments or a larger reconstruction could open a gap and lower the energy.", "Another cut of this face, which the learned potential puts about as low or lower, wasn't calculated to the end or failed a check.", "The remaining notes are on the crystal's structure and ground state.", "Learned potentials relaxed some other structures of this formula and put them higher, and DFT didn't calculate them, so one may still be lower."]}, "run_times": {"this_property": ["The learned potential PET-OMat, first guess at the structure, which DFT may not use (14 atoms): 8 s on 4 vCPUs (AMD EPYC).", "The learned potential PET-OMat, screening and relaxations of candidate slabs, 3 runs (at most 128 atoms): from 59 s (1 face) to 5.6 min (8 faces) on 16 vCPUs, summing to 7.9 min.", "r²SCAN single point, 15 runs: from 19 s (42 atoms, 16 k-points, cell with vacuum) to 86 s (42 atoms, 64 k-points, cell with vacuum) on 16 vCPUs (AMD EPYC), summing to 11 min.", "r²SCAN single point, 7 runs: from 28 s (14 atoms, 96 k-points) to 2.4 min (14 atoms, 704 k-points) on 4 vCPUs (AMD EPYC), summing to 6.5 min.", "r²SCAN relaxation in a fixed cell, 7 runs (cell with vacuum): from 16 s (28 atoms, 9 k-points, 5 steps) to 1.9 min (84 atoms, 6 k-points, 6 steps) on 16 vCPUs (AMD EPYC), summing to 5.2 min.", "r²SCAN single point with band energies, 2 runs (bands at 14 k-points, cell with vacuum): 1.7 min (70 atoms, 12 k-points) and 2.6 min (84 atoms, 8 k-points) on 16 vCPUs (AMD EPYC).", "r²SCAN single point with band energies (14 atoms, 4×4×4 k-mesh, bands at 1 k-point): 11 s on 4 vCPUs (AMD EPYC).", "HSE06 single point with band energies (14 atoms, 4×4×4 k-mesh, bands at 1 k-point): 53 s on 16 vCPUs (AMD EPYC).", "HSE06 single point, 3 runs (cell with vacuum): from 62 s (28 atoms, 9 k-points) to 5.1 min (56 atoms, 6 k-points) on 16 vCPUs (AMD EPYC), summing to 9.4 min.", "Together these used 11 vCPU-hours.", "These runs were for 5 cuts of its faces together."]}}